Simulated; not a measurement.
{"formula": "BaSrCu3", "space_group": "P3m1", "property": "Bader charges", "method": {"name": "r²SCAN+rVV10, with Bader's analysis of the density", "program": "our DFT code", "known_error": "In our tests on over 100 crystals, our DFT code's and VASP's mean charges of an element differed by 0.01 e in the median, and by about 0.3 e at most, in perchlorates, where our DFT code's match a calculation with all the electrons."}, "notes": ["Sites are numbered by element in the order of the structure's list, and are given only where an element's atoms differ by 0.05 e or more.", "A Bader charge is not an oxidation state: in a salt it's usually smaller, and in an alloy it also counts how the atoms share the space.", "Our own script averages the atoms' charges, and gives any maximum of the density on a bond between two like atoms of a non-metal or metalloid to those atoms.", "Electrons between the atoms, as in an electride, count as an atom's unless the density has a maximum there."], "caution": "The crystal's structure or ground state is in some doubt; see the notes after the results.", "values": {"mean_charges_e": {"Ba": 0.82, "Sr": 0.66, "Cu": -0.49}, "charges_of_unlike_sites_e": {"Cu1": -0.58, "Cu2": -0.5, "Cu3": -0.39}, "mean_basin_volumes_Å3": {"Ba": 39.5, "Sr": 40.5, "Cu": 19.5}}, "structure": {"cell": {"a": 4.225, "c": 8.982}, "sites": [["Ba", "1a", 0, 0, 0], ["Sr", "1b", "1/3", "2/3", 0.4268], ["Cu", "1a", 0, 0, 0.6607], ["Cu", "1b", "1/3", "2/3", 0.7488], ["Cu", "1c", "2/3", "1/3", 0.7001]], "relaxed_in": "r²SCAN+rVV10", "starting_structure": "a calculated one from the Open Quantum Materials Database"}, "ground_state": {"method": "r²SCAN+rVV10", "program": "our DFT code", "energy_above_hull_meV_per_atom": 20, "magnetic_order": "none"}, "notes_on_the_results": {"notes": ["The remaining notes are on the crystal's structure and ground state.", "No moments are counted, by the atomic spheres and the net moment, but the run that gives the ground state's energy is spin-polarised, which the real crystal may not be. Its spin density's absolute value adds up to 0.11 μB per atom. Other results here may be for a state without spin."]}, "run_times": {"this_property": ["Our DFT code, r²SCAN+rVV10 single point with Bader charges (5 atoms, 882 k-points, spin-polarised): 3.0 min on 16 vCPUs (AMD EPYC)."]}}